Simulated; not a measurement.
{"formula": "KNaNbOF5", "space_group": "Pna2_1", "property": "electronic permittivity and Born charges", "method": {"name": "HSE06 perturbation theory, with the ions held, on the structure from r²SCAN", "program": "dft", "known_error": "In our tests of HSE06 on 19 crystals without moments, the electronic permittivity was typically 2% from the measured one, and at worst 35% too low."}, "notes": ["The indices and the reflectance, at normal incidence, hold well below the gap and above the vibrations, and the polarisability is by Clausius and Mossotti's relation. A single permittivity is a mean over directions, and the single index and the reflectance follow from the mean electronic permittivity. The principal indices are listed lowest first, and the birefringence is their spread.", "Tensors have x along a and y in the plane of a and b, and a Born tensor is that of the atom at its site's listed position, with a row for each direction of the field. An element's sites are numbered in the structure's order.", "The structure's stability wasn't tested in HSE06.", "The remaining notes are on the crystal's structure and ground state.", "In a wide-gap oxide of Ti, V, Nb, Ta, Mo or W, the gap in r²SCAN is typically 0 to 15% below the measured edge of absorption, by our tests."], "values": {"electronic_permittivity": 2.07, "refractive_index": 1.44, "principal_refractive_indices": [1.421, 1.433, 1.46], "birefringence": 0.04, "reflectance_below_the_gap": 0.032, "electronic_polarisability_Å3_per_formula_unit": 8.88, "electronic_permittivity_tensor": [[2.13, 0, 0], [0, 2.05, 0], [0, 0, 2.02]], "born_charges_e": [{"site": "K", "mean": 1.22, "tensor": [[1.18, -0.08, -0.05], [-0.03, 1.29, 0.08], [-0.07, 0.04, 1.19]]}, {"site": "Na", "mean": 1.15, "tensor": [[1.21, 0.13, -0.02], [0, 1.07, -0.05], [-0.01, 0.09, 1.18]]}, {"site": "Nb", "mean": 4.53, "tensor": [[4.63, -0.08, -0.04], [-0.16, 4.5, 0.02], [-0.09, -0.04, 4.47]]}, {"site": "O", "mean": -1.44, "tensor": [[-2.16, -0.7, -0.34], [-0.73, -1.25, -0.13], [-0.34, -0.12, -0.91]]}, {"site": "F1", "mean": -1.18, "tensor": [[-1.59, 0.42, -0.07], [0.43, -1.08, 0.09], [-0.09, 0.09, -0.87]]}, {"site": "F2", "mean": -1.09, "tensor": [[-1.22, -0.68, -0.15], [-0.61, -1.32, -0.1], [-0.12, -0.09, -0.73]]}, {"site": "F3", "mean": -1.07, "tensor": [[-0.7, 0.1, -0.25], [0.1, -0.78, 0.41], [-0.23, 0.36, -1.73]]}, {"site": "F4", "mean": -1.07, "tensor": [[-0.61, -0.11, 0.15], [-0.07, -0.75, 0.22], [0.13, 0.27, -1.86]]}, {"site": "F5", "mean": -1.05, "tensor": [[-0.73, -0.35, -0.1], [-0.44, -1.69, -0.32], [-0.09, -0.33, -0.74]]}]}, "structure": {"cell": {"a": 11.837, "b": 5.884, "c": 8.143}, "sites": [["K", "4a", 0.0402, 0.0331, 0], ["Na", "4a", 0.1374, 0.5508, 0.246], ["Nb", "4a", 0.1519, 0.5412, 0.7394], ["O", "4a", 0.2209, 0.902, 0.199], ["F", "4a", 0.003, 0.2842, 0.2762], ["F", "4a", 0.0467, 0.285, 0.705], ["F", "4a", 0.126, 0.647, 0.5152], ["F", "4a", 0.1396, 0.4641, 0.9727], ["F", "4a", 0.2116, 0.837, 0.8019]], "relaxed_in": "r²SCAN", "starting_structure": "a measured one from the Crystallography Open Database"}, "ground_state": {"method": "r²SCAN", "program": "dft", "energy_above_hull_meV_per_atom": 4, "magnetic_order": "none"}, "run_times": {"this_property": ["HSE06 single point (36 atoms, 4 k-points): 37 s on 16 vCPUs (Intel Xeon).", "HSE06 DFPT permittivity and Born charges with their ground state (36 atoms, 4 k-points, further k-points of its own for the field's response): 92 s on 16 vCPUs (Intel Xeon).", "Together these used 34 vCPU-minutes."]}}